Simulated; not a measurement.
{"formula": "C10H8CdN6S2", "space_group": "Cmce", "property": "point defect", "of": {"defect": "S vacancy"}, "method": {"name": "DD-RSH-CAM supercell at one k-point, with the atoms held where r²SCAN+rVV10 left them after a search in PBEsol, and corrected for its size", "program": "VASP 6.6.1, with our DFT code for the band gap and the permittivities, and pydefect 0.10.1 for the correction", "known_error": "Seven anion vacancies' levels were 0.2 eV from measured ones on average."}, "notes": ["Charges from +2 to −2 were calculated, in a supercell of 108 atoms whose images lie 10.0 Å apart. There, at one mean-value k-point, away from Γ, VASP relaxed seven defect structures with PBEsol, and then, with r²SCAN+rVV10, the best at each charge that the defect held. A relaxation stops, often at its first step in the second functional, once it is predicted to gain under 4 meV more in the first or 8 meV in the second, and that gain is counted. One that runs out of steps may have up to 50 meV left. The size correction (after Kumagai and Oba) uses a static permittivity of 3.8 to 5.2 by axis.", "The remaining notes are on the crystal's structure and ground state.", "The gap in r²SCAN+rVV10 is typically 20 to 30% too narrow, by our tests."], "caution": "Some of these results are doubtful; see the notes after them.", "structure": {"cell": {"a": 9.979, "b": 14.988, "c": 8.576}, "sites": [["Cd", "4a", 0, 0, 0], ["C", "8e", 0.25, 0.0363, 0.25], ["C", "8e", 0.25, 0.2147, 0.25], ["C", "8f", 0, 0.1217, 0.6983], ["C", "16g", 0.1719, 0.1665, 0.1468], ["N", "8f", 0, 0.1167, 0.8363], ["N", "16g", 0.1687, 0.0772, 0.1501], ["H", "8e", 0.25, 0.2868, 0.25], ["H", "8e", 0.25, 0.4639, 0.25], ["H", "16g", 0.1102, 0.1991, 0.0596], ["S", "8f", 0, 0.1307, 0.5114]], "relaxed_in": "r²SCAN+rVV10", "starting_structure": "a measured one from the Crystallography Open Database"}, "values": {"host_band_gap_eV": 4.95, "stable_charges": [0], "transition_levels": []}, "ground_state": {"method": "r²SCAN+rVV10", "program": "our DFT code", "energy_above_hull_meV_per_atom": 245, "magnetic_order": "none"}, "notes_on_the_results": {"notes": ["VASP then ran DD-RSH-CAM on one of the defect's structures and on the perfect cell, with the atoms held. Those are the states that were stable in r²SCAN or might become so, and the hybrid hasn't tested any other charge. The valence-band top is the perfect cell's highest level, moved by r²SCAN's step from its k-point to the true top, and the gap of 5.0 eV is DD-RSH-CAM's by our DFT code. DD-RSH-CAM's share of exact exchange falls from 100% at short range to 33% at long range, which is the inverse of the crystal's electronic permittivity, and is half way between at 0.4 Å.", "The defect is neutral at every Fermi level, with no level found in the gap. No positive state was found to be stable in the gap. No negative state was found to be stable in the gap.", "Counting from the valence-band top, the study from r²SCAN+rVV10's energies, in HSE06's gap of 3.2 eV, has no level in the gap.", "At a charge of 0, its nearest C (at first 1.61 Å away) moves about 0.05 Å inwards.", "At a charge of 0, DD-RSH-CAM leaves a force of 0.9 eV/Å, net of any in the perfect cell, on an atom, so that state might gain up to some tenths of an eV by relaxing.", "The remaining notes are on the crystal's structure and ground state.", "Its volume ends 6% smaller than in the measured structure from which it began. The calculation leaves out thermal and zero-point expansion."]}, "run_times": {"this_property": ["Our DFT code, r²SCAN DFPT permittivity and Born charges with their ground state (54 atoms, 36 k-points, further k-points of its own for the field's response): 42 s on 16 vCPUs (Intel Xeon).", "Our DFT code, RPA@r²SCAN dielectric matrix at one q-point with its ground state (54 atoms, 1 k-point, 2,675 empty bands, 100 eV screening cutoff): 3.5 min on 16 vCPUs (Intel Xeon).", "Our DFT code, DD-RSH-CAM single point (54 atoms, 3×3×3 k-mesh): 3.2 min on 32 vCPUs (Intel Xeon).", "Our DFT code, DD-RSH-CAM's screened stand-in single point with band energies (54 atoms, 3×3×3 k-mesh, bands at 4 k-points): 4.8 min on 32 vCPUs (Intel Xeon).", "Our DFT code, r²SCAN single point (54 atoms, 16 k-points): 23 s on 4 vCPUs (AMD EPYC).", "Our DFT code, r²SCAN single point (54 atoms, 72 k-points): 13 s on 16 vCPUs (AMD EPYC).", "Our DFT code, r²SCAN single point with band energies, 3 runs (54 atoms, 16 k-points): from 12 s (bands at 14 k-points) to 21 s (bands at 59 k-points) on 16 vCPUs (AMD EPYC), summing to 50 s.", "Our DFT code, HSE06 single point with band energies (54 atoms, 3×3×3 k-mesh, bands at 4 k-points): 5.0 min on 32 vCPUs (Intel Xeon).", "Our DFT code, r²SCAN single point with band energies (54 atoms, 36 k-points, bands at 4 k-points): 11 s on 16 vCPUs (AMD EPYC).", "Our DFT code, r²SCAN DFPT Γ-point phonons, permittivity and Born charges with their ground state (54 atoms, 36 k-points, further k-points of its own for the field's response): 1.7 min on 16 vCPUs (AMD EPYC).", "pydefect, finite-size charge corrections, 6 runs: 2 to 3 s each on 4 vCPUs (AMD EPYC), summing to 16 s.", "Its runs, timed or not, include those on the perfect crystal, and the semilocal search for the defect's structures."]}}